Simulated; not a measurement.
{"formula": "Li2ZnSiO4", "space_group": "Pmn2_1", "property": "refractive index and optical absorption", "method": {"name": "r²SCAN by independent particles, moved to HSE06's gap, without excitons, local fields, phonons or spin–orbit coupling", "program": "dft", "known_error": "In our tests on 54 crystals with direct gaps over 1.2 eV, it missed the refractive index measured below the gap by 3% on average, while Abbe numbers were about a quarter too high, and absorption near the edge was often only half the measured."}, "notes": ["The remaining notes are on the crystal's structure and ground state.", "The gap in r²SCAN is typically 20 to 30% too narrow, by our tests."], "values": {"refractive_index_at_long_wavelengths": 1.66, "electronic_permittivity": 2.74, "refractive_index_at_589_nm": 1.67, "refractive_index_at_589_nm_by_polarisation": {"along a": 1.68, "along b": 1.66, "along c": 1.67}, "birefringence_at_long_wavelengths": 0.021, "birefringence_at_589_nm": 0.023, "abbe_number": 63, "onset_of_direct_absorption_at_1_per_μm_eV": 6.29, "onset_above_band_gap_eV": 0.41, "onset_of_direct_absorption_at_10_per_μm_eV": 6.81, "direct_absorption_at_589_nm_per_μm": 0, "efficiency_of_an_ideal_solar_cell_0.5_μm_thick_by_direct_absorption_percent": 0.0}, "structure": {"cell": {"a": 6.073, "b": 5.366, "c": 4.938}, "sites": [["Li", "4b", 0.2485, 0.1672, 0], ["Zn", "2a", 0, 0.3391, 0.4978], ["Si", "2a", 0, 0.6723, 0.9934], ["O", "2a", 0, 0.3826, 0.0996], ["O", "2a", 0, 0.6738, 0.6625], ["O", "4b", 0.22, 0.8187, 0.1031]], "relaxed_in": "r²SCAN", "starting_structure": "a calculated one from the Materials Cloud three-dimensional crystals database, as copied in the data set Massive Atomic Diversity"}, "ground_state": {"method": "r²SCAN", "program": "dft", "energy_above_hull_meV_per_atom": 0, "magnetic_order": "none"}, "notes_on_the_results": {"notes": ["Every transition is moved up by 1.26 eV, which makes the least direct gap 5.92 eV, as in HSE06. The band gap in HSE06 is 5.88 eV, and without phonons nothing is absorbed between the two.", "The transition across r²SCAN's least direct gap, at Γ, is forbidden or nearly so: its Kane energy 2|p|²/m is under 0.01 eV. The first transition at that point whose mean Kane energy is 1 eV or more lies 0.39 eV higher.", "Direct absorption that is under 1 per μm, but can still matter in a thick piece, begins at the least direct gap of 5.92 eV.", "The polarisations' onsets lie close together: their spread, from where one reaches 1 per μm to where all do, is 0.04 eV.", "Up to 13 eV, the mean ε₂, smoothed, has peaks of 2.1 at 8.8 eV, 3.2 at 10.9 eV and 3.3 at 12.7 eV.", "The onsets share the error of HSE06's gap. In our tests on crystals other than halides to which it gave 4 to 6 eV, HSE06 missed 14 measured band gaps by 0.4 eV on average, nearly always too narrow, and 28 edges of absorption by as much, either way."]}, "run_times": {"this_property": ["HSE06 single point with band energies (16 atoms, 36 k-points, bands at 7 k-points): 16 s on 16 vCPUs (AMD EPYC).", "r²SCAN single point with independent-particle optics, 2 runs (16 atoms, 120 k-points): 13 s (1 k-point for the optics, 27 empty bands) and 94 s (40 empty bands) on 4 vCPUs (AMD EPYC).", "Together these used 11 vCPU-minutes."]}}